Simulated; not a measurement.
{"film": "amorphous InGaZnO₄ (cooled at 270 K/ps)", "defect": "an oxygen vacancy", "series": "Oxygen vacancies in amorphous InGaZnO₄ (cooled at 270 K/ps), from site to site", "method": "Plane-wave PAW DFT in our DFT code, at the one k-point (¼, ¼, ¼) and at the film's own fixed lattice. r²SCAN found the structures, with the middle of a smooth cutoff at 330 eV in the searches and then at 540 eV. HSE06, DD-PBE0 and HISS are single points at those structures, at 510 eV. DD-PBE0 has 1/ε∞ = 0.279 of exact exchange, by the film's calculated ε∞, and HISS is a double range-separated hybrid. An even number of electrons was relaxed without spin, and then tested for a lower magnetic state in r²SCAN, but in the hybrids only at saddles with a narrow gap. \"HSE06, relaxed\" is no single point, but has each structure converged again in HSE06. At each charge DFT relaxed starting structures about the site, and for a full shell that stayed there a learned potential proposed more. The lowest form at the site was taken, which needn't be the lowest in the cell. Where hops were searched, it then settled, step by step, into any lower minimum that it reaches with its electrons kept, either over less than 0.2 eV or, if that minimum is no hop away, by a way no higher than its lowest hop. Values are for the settled form unless they say otherwise. A vacancy lies at that O site of the perfect film which is left over when all O are matched to those by the least movement, so it can move while trapped electrons stay on some of the same metals. An ionised one often settles at another site, and its main level then includes that move. Annealing, which wasn't done, would let an ionised one find lower sites and the glass close up further about it, and so raise its levels. A formation energy has the Fermi level at the conduction edge, counts O from ½O₂ and H from ½H₂ at rest, and has Kumagai and Oba's correction for a charge's images. A level (q/q′) is the Fermi level at which those charges tie. Levels are counted from the same method's conduction edge in the perfect cell, with its atoms at rest, so a negative one is in the gap and a positive one in the band. That edge is at Γ, from a 2×2×2 mesh. Electrons that spread over more than a quarter of the atoms are the band's, and give no value. Atoms' shares and charges, lengths and harmonic wavenumbers are r²SCAN's. A free energy adds the ideal gas and three modes for each atom that comes or goes, and no other change in the film's vibrations or edges. To see whether the glass itself had relaxed, each full shell's form was undone, with any missing O put back in the best of up to 25 holes. A form one hop away wasn't, and may include such a gain. It's the end of one of the lowest few hops, and others may end lower. In, Ga and Zn count as bonded to O within 2.65, 2.35 and 2.5 Å, and to H within 2.45, 2.2 and 2.25. A bond to O is broken or made if it passes that by 0.15 Å on both sides. Coordinates are in Å from the O, the vacant site, the H or the middle of two H.", "film's_making": "The film is modelled by 8 cubic, periodic and stoichiometric cells of 168 atoms, with no surface and no hydrogen of their own. A learned potential cooled each from a melt, at 270 K/ps from 1,900 to 700 K, at no pressure. r²SCAN relaxed the cells to zero pressure, though a cube keeps a shear stress of about 1 GPa, and aged them: it put a vacancy (neutral, and +2) or a proton at each O, or a hydride beside each metal atom, relaxed, undid that and relaxed again, and kept any form that was over 0.04 eV lower with no O–O or metal–metal bond. A wider search can still find lower ones. A sputtered or ALD film isn't made so, and its structure may differ.", "known_errors": "At 34 sites r²SCAN's search was repeated with twice the effort and another seed. Of their 60 forms, 49 kept their energy within 0.05 eV. Seven came out lower, by up to 0.4 eV (about 30% of r²SCAN's gap), and four higher, by up to 0.75. Forms in five compositions were relaxed again in cells eight times as large, in r²SCAN at the lower cutoff and with no new search. Some bare vacancies then gave their electrons to the band, and fell by 0.4 to 1.5 eV (30% of r²SCAN's gap or more), so the small cell can hold forms that a film wouldn't. They were all three neutral ones whose filled level lay within 0.3 eV of the conduction edge, three of 13 from there to 0.7, and seven of nine at +1 within 0.6, but none of 13 deeper forms. With electrons kept at the defect, 39 levels moved by 0.05 eV (root mean square; 4% of that gap), and 81 formation energies by 0.06, but 20 others, in which more than five atoms move over 0.5 Å, by 0.18 (15%). At the same structures, 16 r²SCAN levels differed in VASP by 0.04 eV, and 40 formation energies by 0.07 (root mean squares; 3 and 5% of the gap). From each method's conduction edge, 29 levels lay on average 0.57 eV higher in r²SCAN than in the RPA with G₀W₀'s edge, and 0.40 higher in HSE06 (19 and 14% of G₀W₀'s gap). DD-PBE0's and HISS's differed from the RPA's by 2 and 5% of it (root mean squares), though their gaps are 17% wider. Where the ionised vacancy barely stays at its site, how far it settles depends on the search. ", "lab_check": "We found no measured thermodynamic level or formation energy of this defect in an amorphous film, so those and their trends with composition are unchecked. In crystalline ZnO, each method makes the vacancy deep, with no stable +1 charge, as is observed. Its filled level's depth there was 32% (1.0 eV) less than its absorption peak's energy in HSE06, which misses our bar of 0.8 eV, and 9 to 11% less in DD-PBE0 and HISS. With no bar set, 53 neutral vacancies' filled levels in amorphous InGaZnO₄ were compared with the mean optical depths of states in two sorts of transistor, which were put down to vacancies only by comparison with DFT. On average HSE06's were 17 and 31% too shallow, DD-PBE0's 36 and 13% too deep, and HISS's within 15%. HSE06's gap of amorphous InGaZnO₄ is 21% under measured ones, and DD-PBE0's and HISS's are 8 to 9% over.", "cell": {"atoms": "In24 Ga24 Zn24 O96", "side_Å": 12.91, "film's_density_g/cm³": 5.75}, "site": "cell 5, site 112 (In2Ga), an O that was chosen at random, apart from its cell's others, but its defect then led to a lower form of the cell, in which it needn't be a typical one", "that_O_in_the_perfect_film": {"its_metals_(and_how_many_O_each_has)": "Ga at 1.89 Å (5 O), In at 2.05 Å (5 O), In at 2.24 Å (6 O)", "Bader_charge_e": -1.28, "electron's_potential_energy_over_the_mean_at_O_eV": 0.44}, "cell's_gap_eV": {"r²SCAN": 1.32, "HSE06": 2.47, "DD-PBE0": 3.45, "HISS": 3.37, "HSE06, relaxed": 2.52}, "calculated_static_permittivity_in_the_correction": 12.3, "charges": [{"charge": "+2", "starting_structures": "27", "film's_change": {"furthest_move": "O by 1.03 Å", "move_over_0.5_Å": "7 O, 1 Ga, 1 In and 1 Zn", "bonds_broken": "2 Ga–O and 3 Zn–O", "bonds_made": "2 Ga–O and 6 Zn–O"}, "of_which_the_images'_correction_in_r²SCAN_eV": 0.49}, {"charge": "+1", "starting_structures": "5, of which 1 gave electrons to the conduction band", "trapped_electrons": {"of_the_highest_filled_level": "In with 4 O has 34% (and gains 0.49 e), In with 5 O has 5% (and gains 0.13 e)", "closest_of_those_metals": "In–In at 3.89 Å, against 4.09 in the perfect film"}, "film's_change": {"furthest_move": "O by 1.14 Å", "move_over_0.5_Å": "8 O, 1 In, 1 Ga and 2 Zn", "bonds_broken": "4 In–O, 3 Ga–O and 2 Zn–O", "bonds_made": "1 In–O, 2 Ga–O and 3 Zn–O"}, "trapped_electrons'_Kohn–Sham_level_eV": {"r²SCAN": -0.76, "HSE06": -1.29, "DD-PBE0": -2.16, "HISS": -1.82, "HSE06, relaxed": -1.33}}, {"charge": "0", "starting_structures": "28", "trapped_electrons": {"of_the_highest_filled_level": "In with 3 O has 26% (and gains 0.83 e), In with 4 O has 10% (and gains 0.33 e)", "closest_of_those_metals": "In–In at 3.08 Å, against 4.09 in the perfect film"}, "film's_change": {"furthest_move": "O by 1.21 Å", "move_over_0.5_Å": "8 O, 2 In, 3 Ga and 3 Zn", "bonds_broken": "6 In–O, 3 Ga–O and 3 Zn–O", "bonds_made": "1 In–O, 2 Ga–O and 3 Zn–O"}, "atoms_within_3.5_Å_xyz": "In -1.26 -0.98 -0.49; In 0.15 0.69 1.67; O -0.45 0.05 -2.15; Ga 0.27 1.75 -1.65; O -2.86 0.32 0.03; O 2.05 -2.18 -0.55; O 0.76 2.99 -0.30; O -1.55 2.31 -1.39; O -0.84 -3.03 0.12; O -1.20 2.25 2.24; Ga 2.56 -2.07 1.18", "trapped_electrons'_Kohn–Sham_level_eV": {"r²SCAN": -1.04, "HSE06": -1.68, "DD-PBE0": -2.56, "HISS": -2.22, "HSE06, relaxed": -1.74}, "a_lower_form_one_hop_away": {"hop": "the vacancy moves", "barrier_in_r²SCAN_eV": 0.66}}], "notes": ["Adding this defect and undoing it lowered the cell by 1.25 eV in r²SCAN, so the search began again from the lower cell, in which the chosen O may have moved, and all values are counted from that."], "note_on_the_runs": "A run of rough relaxations has up to four, with the time of all and the steps of the longest.", "run_times": ["rough r²SCAN relaxations of a search, in our DFT code, 126 runs (167 to 168 atoms): 34 to 799 s each on 8 vCPUs (AMD EPYC, Intel Xeon).", "relaxations with a learned potential, and not DFT, 8 runs (167 atoms): 4 to 7 s each on one shared H100.", "r²SCAN relaxation and single point, in our DFT code, 9 runs (167 to 168 atoms): 195 to 567 s each on 8 vCPUs (AMD EPYC, Intel Xeon).", "single points in HSE06, DD-PBE0, HISS, with the search for lower states, in our DFT code (167 atoms): 54 s on one H100.", "HSE06 relaxation and single point, in our DFT code, 3 runs (167 to 168 atoms): 19 to 26 s each on one H200.", "rough r²SCAN relaxations of a search, in our DFT code, 3 runs (167 atoms): 343 to 801 s each on 4 vCPUs (AMD EPYC, Intel Xeon).", "single points in HSE06, DD-PBE0, HISS, with the search for lower states, in our DFT code, 3 runs (167 to 168 atoms): 37 to 152 s each on one H200.", "HSE06 relaxation and single point, in our DFT code (167 atoms): 63 s on one H100.", "the molecule O₂ in each method, in our DFT code (2 atoms): 69 s on one H200.", "r²SCAN force constants by finite differences, in our DFT code (168 atoms): 282 s on 8 vCPUs (AMD EPYC).", "single points in r²SCAN, HSE06, DD-PBE0, HISS, with the search for lower states, in our DFT code (168 atoms): 132 s on one H200.", "single points in HSE06, with the search for lower states, in our DFT code (168 atoms): 34 s on one H200."]}